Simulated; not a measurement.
{"material": "amorphous C₃₇Si₃₂N₃₁ at 2.604 g/cm³", "nominal_atomic_percent": {"C": 37.0, "N": 31.0, "Si": 32.0}, "how_its_cells_were_made": "Learned potentials (NEPs) cooled 6 melts of about 100 atoms (starting temperature 3900 to 4600 K) at 8.6 to 10 K/ps, at the stated density. Of several coolings of each, the amorphous one of lowest energy was annealed by the learned potential PET-MAD. The amorphous ones were 6 from NEP89. VASP, in r²SCAN+rVV10 without spin, then relaxed each glass's atoms at 0 K. Springs hindered gas molecules from forming while it was hot. The density is an input. So fast a quench leaves far more dangling bonds than a real film has, and the composition may really crystallise or unmix.", "cell": "Number 4 of 6. One cell's values scatter about the glass's.", "atoms_in_the_cell": {"C": 38, "N": 32, "Si": 33}, "structure": {"method": "A learned potential's quench, last relaxed in r²SCAN+rVV10 by our DFT code.", "cubic_cell_side_angstrom": 10.531, "positions_angstrom": {"C": [[9.91, 3.39, 4.07], [4.99, 5.34, 8.6], [5.97, 6.56, 6.68], [8.08, 0.69, 8.08], [7.31, 5.21, 8.26], [6.41, 3.69, 9.98], [7.51, 8.96, 3.99], [10.47, 5.25, 6.12], [8.48, 5.05, 9.06], [0.44, 6.53, 6.82], [9.55, 5.85, 8.75], [7.23, 6.26, 7.26], [4.06, 5.64, 9.62], [4.84, 7.31, 4.53], [2.65, 0.53, 10.34], [7.05, 8.06, 5.15], [5.45, 3.1, 0.22], [1.48, 10.35, 10.42], [4.8, 6.08, 7.36], [3.08, 4.39, 3.84], [8.3, 7.78, 5.68], [6.16, 4.61, 8.83], [3.48, 6.45, 7.08], [3.51, 7.68, 4.89], [2.61, 5.19, 3.04], [4.04, 3.34, 0.14], [0.06, 0.75, 1.95], [0.23, 10.48, 0.72], [8.44, 6.88, 6.79], [5.9, 7.35, 5.51], [10.11, 0.46, 3.19], [10.29, 3.54, 2.78], [3.53, 4.61, 10.45], [3.0, 7.41, 6.13], [9.64, 6.54, 7.5], [9.33, 0.7, 8.43], [5.15, 7.12, 3.2], [9.0, 8.58, 4.57]], "N": [[1.24, 9.18, 4.97], [3.18, 7.42, 1.07], [6.4, 6.57, 2.71], [6.1, 3.53, 2.9], [0.91, 9.34, 7.58], [3.95, 1.7, 2.3], [9.19, 2.55, 0.28], [1.47, 4.41, 8.75], [8.24, 4.89, 1.47], [6.47, 0.79, 2.07], [8.15, 10.23, 0.26], [8.87, 8.02, 1.78], [5.59, 0.2, 9.63], [10.26, 8.29, 9.95], [0.25, 4.04, 6.43], [5.32, 0.28, 4.63], [2.95, 1.46, 4.86], [9.65, 6.04, 3.45], [3.4, 9.57, 2.87], [3.37, 8.79, 9.07], [7.57, 4.63, 4.51], [0.64, 5.68, 0.85], [3.97, 0.55, 7.35], [5.93, 8.79, 1.28], [1.47, 2.9, 0.73], [7.68, 1.66, 4.48], [2.92, 3.23, 6.65], [1.3, 1.6, 7.56], [10.02, 0.62, 5.74], [1.66, 7.05, 9.28], [5.31, 2.8, 5.49], [1.1, 7.75, 2.78]], "Si": [[10.53, 2.45, 1.44], [1.96, 6.53, 1.92], [1.91, 5.93, 7.96], [1.73, 4.33, 10.45], [7.05, 4.97, 2.81], [3.35, 7.31, 9.87], [3.62, 3.13, 5.1], [6.83, 0.27, 3.77], [9.43, 1.68, 4.49], [10.26, 9.89, 4.63], [9.45, 9.14, 0.61], [9.83, 5.12, 2.06], [5.57, 2.27, 1.89], [6.47, 10.3, 0.61], [1.33, 8.89, 9.21], [0.1, 6.67, 9.94], [8.14, 3.94, 10.52], [9.26, 4.96, 4.74], [9.9, 7.66, 3.16], [2.73, 1.45, 6.61], [3.87, 0.56, 3.65], [2.98, 2.02, 0.86], [3.94, 10.39, 9.07], [7.2, 8.05, 2.32], [4.37, 8.32, 2.01], [1.4, 3.32, 7.42], [5.34, 1.12, 6.24], [2.29, 8.6, 3.78], [6.41, 1.16, 8.35], [1.3, 8.16, 6.36], [9.24, 0.93, 10.23], [0.15, 0.37, 7.3], [6.69, 3.13, 4.5]]}}, "density": {"method": "It's an input.", "g_per_cm3": 2.6}, "pressure": {"method": "The static pressure at that density, in r²SCAN+rVV10 by our DFT code.", "known_error": "It was within 1.5 GPa of VASP's in 19 films. It depends on the quench, and isn't a prediction of a deposited film's stress.", "gpa": 0.7}, "thermal_conductivity": {"method": "Calculated by the harmonic theory of Allen and Feldman, in r²SCAN+rVV10 without spin, by our plane-wave PAW DFT code. That relaxed the cell's atoms again at its volume, to 0.003 eV/Å, and found its force constants by perturbation theory, at 500 eV and the k-point (¼, ¼, ¼). They were interpolated to 4×4×4 wavevectors. The long-ranged forces of the Born charges are left out in this cell, where the filled and empty levels at that k-point, which may be a defect's, lie within 0.5 eV, and the levels there are smeared by 0.05 eV. A mode's diffusivity sums its couplings to the others by the heat flux, and we gave that sum's delta function a Gaussian's standard deviation of 1.9 meV, which is four spacings of the lower half of the modes. The modes have Bose–Einstein statistics, and the structure is frozen at every temperature. Anharmonicity, the long free paths of sound waves, any electrons' heat and a film's interfaces are left out.", "known_error": "It failed its check, and can read far too low. For 17 films of silicon nitride, silicon and carbon at room temperature, it gave a median 0.7 of the measured value, and 0.4 to 1.0 for eight in ten. It told them apart no better than one constant does. Hydrogenated silicon came out at a third of the measured value, and a bulk diamond-like carbon at under a tenth. Three carbon films read 0.8 to 1.5 at room temperature, and 0.4 to 0.9 at 100 K.", "cautions": ["Some of these results are doubtful; see the notes after them."], "at_300_k_w_per_m_k": 1.28, "along_x_y_and_z_at_300_k_w_per_m_k": [1.38, 1.2, 1.27], "by_temperature_w_per_m_k": {"100 K": 0.47, "150 K": 0.768, "200 K": 0.996, "250 K": 1.16, "300 K": 1.28, "400 K": 1.44, "500 K": 1.52, "600 K": 1.58}, "notes_on_the_results": {"cautions": ["In this cell, halving or doubling the Gaussian changes the value at 100 K by 13%."]}}, "run_times": ["r²SCAN+rVV10 relaxation, perturbation theory and Allen–Feldman sums in our DFT code (103 atoms): 534 s on 16 vCPUs (AMD EPYC)."]}